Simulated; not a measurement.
{"formula": "Ga2O3", "space_group": "C2/m", "property": "point defect", "of": {"defect": "Ni on Ga's site", "site": ["Ga", "4i", 0.3413, 0, 0.1855]}, "method": {"name": "HSE06 supercell at one k-point, with the atoms relaxed from where r²SCAN left them after a search in PBEsol, and corrected for its size, with r²SCAN's changes of energy in a larger supercell of 160 atoms", "program": "VASP 6.6.1, with our DFT code for the band gap and the permittivities, and pydefect 0.10.1 for the correction", "known_error": "Twelve levels of V to Ni in five semiconductors, none an oxide or halide, lay 0.2 eV too near the valence band on average and up to 0.75; those tests had no larger supercell and no relaxation in the hybrid. This method failed a later check on 3d metals on a host atom's site, though it would have passed without the cases in Ge. It missed 10 of 29 measured levels, and we allowed at most a fifth. With each missed one put at a band edge, it was off by 22% of the gap on average, and a guess of mid-gap by 22%. That leaves out 16 more, which it hadn't settled or hadn't been run for. Of the 14 in hosts other than Ge it missed 1, and was off by 9%, against that guess's 22%."}, "notes": ["Only the nearest neighbours are listed, so longer bonds may be left out. An element's sites are numbered in the order in which the structure lists them.", "The remaining notes are on the crystal's structure and ground state.", "The gap in r²SCAN is typically 20 to 30% too narrow, by our tests."], "caution": "Some of these results are doubtful; see the notes after them.", "structure": {"cell": {"a": 12.255, "b": 3.039, "c": 5.808, "beta": 103.81}, "sites": [["Ga", "4i", 0.0905, 0, 0.2948], ["Ga", "4i", 0.3413, 0, 0.1855], ["O", "4i", 0.1642, 0, 0.6092], ["O", "4i", 0.1733, 0, 0.0635], ["O", "4i", 0.4963, 0, 0.7562]], "relaxed_in": "r²SCAN", "starting_structure": "a measured one from the Crystallography Open Database"}, "values": {"host_band_gap_eV": 4.21, "stable_charges": [1, 0, -1], "transition_levels": [{"charges": "+1/0", "above_valence_band_eV": 1.03, "below_conduction_band_eV": 3.18}, {"charges": "0/-1", "above_valence_band_eV": 1.72, "below_conduction_band_eV": 2.49}], "capture_of_a_carrier": {"charge_before": 0, "captures": "electron", "zero_phonon_line_eV": 2.49, "relaxation_energy_eV": 1.1, "mean_phonon_energy_meV": 77, "huang_rhys_factor": 14.3, "classical_barrier_to_nonradiative_capture_eV": 0.44, "emission_peak_if_radiative_eV": 1.39, "emission_width_at_300_K_eV": 0.72}}, "ground_state": {"method": "r²SCAN", "program": "our DFT code", "energy_above_hull_meV_per_atom": 0, "magnetic_order": "none"}, "notes_on_the_results": {"notes": ["Charges from +1 to −3 were calculated, in a supercell of 80 atoms whose images lie 9.5 Å apart. There, at one mean-value k-point, away from Γ, VASP relaxed 75 defect structures with PBEsol, and then, with r²SCAN, the best at each charge that the defect held. A relaxation stops, often at its first step in the second functional, once it is predicted to gain under 4 meV more in the first or 8 meV in the second, and that gain is counted. One that runs out of steps may have up to 50 meV left. The size correction (after Kumagai and Oba) uses a static permittivity of 10.0 to 12.4 by axis. Each of two sites of Ga had its own search through the charges. The numbers here are for the site Ga2, on which the defect costs least in r²SCAN, to within 0.05 eV, at a charge of 0.", "VASP then relaxed the perfect cell and five of the defect's structures in HSE06, on the same lattice. The perfect cell's atoms moved by up to 0.01 Å, which gained 0.03 eV, and the defect's structures were given the same moves beforehand. The valence-band top is the perfect cell's highest level, moved by r²SCAN's step from its k-point to the true top. The gap of 4.21 eV is HSE06's by our DFT code on r²SCAN's structure, plus the 0.03 eV by which relaxing widened it at the cell's k-point.", "With r²SCAN, VASP also relaxed the states that are stable or nearly so in a larger supercell, of 160 atoms whose images lie 12.2 Å apart, and corrected them likewise. That changed their energies by −0.03 eV at +1, 0.00 eV at 0 and −0.02 eV at −1. HSE06 wasn't run in that cell, and its energies at those charges are given the same changes.", "As the Fermi level rises through the gap, the defect's charge goes from +1 to 0, then −1. (+1/0) lies 1.03 eV above the valence-band top and 3.18 eV below the conduction-band bottom. (0/−1) lies 1.72 eV above the valence-band top and 2.49 eV below the conduction-band bottom.", "Counting from the valence-band top, the study from r²SCAN's energies, in HSE06's gap of 4.18 eV on r²SCAN's structure, has (+1/0) at 1.62 eV; (0/−1) at 2.27 eV.", "At a charge of −1, with two unpaired electrons and 87% of the atoms' spin on one Ni, it has 6 O at 2.00 to 2.13 Å, where Ga had 6 O at 1.94 to 2.08 Å. At a charge of 0, with one unpaired electron and 76% of the atoms' spin on one Ni, it has 6 O at 1.87 to 2.08 Å, where Ga had 6 O at 1.94 to 2.08 Å. At a charge of +1, it has 6 O at 1.87 to 1.93 Å, where Ga had 6 O at 1.94 to 2.08 Å.", "The defect's own relaxation in HSE06 gained 0.02 eV at +1, 0.01 eV at 0, 0.01 eV at −1, 0.07 eV at −2 and 0.04 eV at −3.", "At a charge of 0 the defect can capture an electron from the conduction-band bottom, which frees 2.49 eV. The atoms then move, by 1.6 amu^½ Å in mass-weighted distance, and give 1.10 eV to phonons, so the emission peaks at 1.39 eV. Of that relaxation, 0.35 eV is the correction for the cell's size, mostly for the ions' polarisation beyond it. The motion and its forces are only those within the cell. By the forces that set off that motion, the phonons' mean energy is 77 meV, and so the Huang–Rhys factor is 14. That makes the band 0.68 eV wide at half its height in the cold, and 0.72 eV at 300 K. The two states' parabolas cross 0.44 eV up, which is the classical barrier to capture without light. Any error in HSE06's gap passes into these energies. Stiff modes rule the phonons' mean energy, so the Huang–Rhys factor is a lower bound. This isn't the light of a transition within Ni's own d or f shells, which wasn't calculated. In our one test, HSE06 put the emission of C in GaN 0.6 eV too low.", "At a charge of +1 at least one starting structure didn't settle, or rearranged the whole cell, and is left out. Where Ni has a partly filled d or f shell, its levels are less sure, since its starting structures and spins are r²SCAN's, and a hybrid too can misplace such a shell.", "The levels on the other site are only for information, and are from r²SCAN's energies in the first supercell, counted from HSE06's valence-band top. On Ga1 it costs 0.31 eV more in mid-gap, and has (+1/0) at 1.02 eV; (0/−1) at 2.74 eV.", "HSE06 often makes so wide a gap too narrow, by a few tenths of an eV or, in the widest, by over 2 eV, so levels may lie further from one edge or both than is given, and one just inside the true gap may be missed."]}, "run_times": {"this_property": ["Our DFT code, r²SCAN single point (10 atoms, 96 k-points): 14 s on 4 vCPUs (Intel Xeon).", "Our DFT code, HSE06 single point with band energies (10 atoms, 72 k-points, bands at 5 k-points): 32 s on 16 vCPUs (Intel Xeon).", "Our DFT code, r²SCAN single point with band energies (10 atoms, 200 k-points, bands at 4 k-points): 5 s on 4 vCPUs (Intel Xeon).", "Our DFT code, r²SCAN DFPT Γ-point phonons, permittivity and Born charges with their ground state (10 atoms, 96 k-points, 96-point k-mesh for the density and further k-points of its own for the field's response): 20 s on 16 vCPUs (Intel Xeon).", "pydefect, finite-size charge corrections, 84 runs: 2 to 3 s each on 4 vCPUs, summing to 3.2 min.", "Its runs, timed or not, include those on the perfect crystal, and the semilocal search for the defect's structures."]}}